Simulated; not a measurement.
{"material": "amorphous Sm₀.₉Sc₀.₁O₁.₅ on 4H-SiC", "family": "amorphous insulators on GaN and silicon carbide", "design": {"channel": "4H-SiC", "host": "Sm", "guest": "Sc", "share": 0.1, "nitrogen": 0}, "what": "one cell of amorphous Sm₀.₉Sc₀.₁O₁.₅", "formula": "Sc4Sm34O57", "method": "Quenched from the melt with the learned potential PET-MAD, which also gave the vibrations, and relaxed with its cell in r²SCAN (our DFT code). The gap with vibrations is from one snapshot, so its difference from the gap at rest is noisy. A gap is at Γ. It passes over one filled level for every 20 anions, and up to as many empty ones that are spread over fewer than ten atoms. The optical permittivity is from r²SCAN in VASP.", "check_against_measurements": {"summary": "Barriers for holes were compared with 18 photoemission values from three groups, mostly of simple oxides on GaN. A change of insulator within one group's values was 0.63 eV off, against 1.03 eV for predicting no change, but among the metal oxides alone it was hardly better than predicting no change. Barriers for electrons failed the same check (1.6 eV off, no better than no change), and oxynitrides, the interface's own dipole and the other properties are unchecked.", "properties": {"barrier for holes": {"bar": "missed, with an error in a change of 0.63 eV, where 0.5 was allowed and predicting no change gives 1.03", "least_change_taken_as_resolved": "0.65 eV"}}, "failed": {"barrier for electrons": "an error in a change of 1.63 eV, against a bar of 0.50 and 1.60 for predicting no change"}}, "known_limit": "Against 12 measured cases on GaN and SiC, ten of this method's conduction edges were within about 0.8 eV, as often high as low. MgO's was about 3 eV too low, and that of an oxide of Al and Ti 1.5 eV too high. So a change in the barrier for electrons between insulators was no better than predicting none. Where our DFT code holds a lanthanide's 4f shell in the core, it uses pslibrary's PAW files with an added f projector. That projector was set by agreement with VASP, so a repeat in VASP isn't wholly independent.", "caveats": ["The learned potential treated Sm as Y. DFT has Sm with its 4f shell in the core, so the edges leave out any 4f levels.", "By our own rule, a cell is partly crystallised if its cations' strongest Bragg peak is over half a perfect crystal's. Glassy ones have 0.15 to 0.4 of it, and some lie between.", "The hybrid's gaps of these glasses can miss those of real films by about 2 eV either way. Silica's is 9.9 eV against a measured 8.9 (Afanas'ev and Stesmans, 2000), and MgO's barriers on GaN are 2.3 eV for holes and 0.1 for electrons, against a measured 1.2 and 2.8 (Supardan and colleagues, 2019)."], "quench_ps": 14.4, "partly_crystallised": false, "density_g_cm3": 6.774, "optical_permittivity_zz": 4.029, "gap_ev": {"r2scan": 3.583, "hse06": 4.581, "dielectric_dependent_pbe0": 5.299, "dielectric_dependent_pbe0_with_vibrations": 5.132}, "cations": {"Sc": {"anions_around": 5.25, "median_bond_angstrom": 2.11}, "Sm": {"anions_around": 6.294, "median_bond_angstrom": 2.355}}, "largest_force_left_ev_angstrom": 0.047, "structure_from_learned_potential": {"lattice_angstrom": [[11.231, 0.0, 0.0], [0.0, 11.231, 0.0], [0.0, 0.0, 11.231]], "sites_fractional": [["O", 0.9823, 0.5716, 0.7091], ["Sc", 0.8109, 0.4658, 0.6868], ["Sm", 0.3521, 0.9579, 0.2951], ["O", 0.4856, 0.8414, 0.6931], ["Sm", 0.0545, 0.683, 0.5633], ["Sm", 0.3391, 0.2283, 0.4062], ["O", 0.933, 0.3243, 0.7274], ["O", 0.0445, 0.2495, 0.5206], ["Sm", 0.9168, 0.9039, 0.7042], ["O", 0.85, 0.5958, 0.0333], ["Sm", 0.6313, 0.6907, 0.6315], ["Sm", 0.2118, 0.2948, 0.1369], ["Sm", 0.9655, 0.7934, 0.1087], ["O", 0.2154, 0.5267, 0.7546], ["O", 0.6884, 0.358, 0.783], ["Sm", 0.5084, 0.2628, 0.1469], ["O", 0.6528, 0.0942, 0.5776], ["Sm", 0.8546, 0.1811, 0.6039], ["Sm", 0.137, 0.0991, 0.6095], ["O", 0.6552, 0.616, 0.2994], ["O", 0.0306, 0.0572, 0.7699], ["O", 0.097, 0.6414, 0.0498], ["O", 0.9524, 0.7544, 0.2946], ["O", 0.7204, 0.9831, 0.301], ["Sm", 0.3653, 0.5219, 0.6212], ["O", 0.0247, 0.5131, 0.4584], ["Sm", 0.0997, 0.6638, 0.8487], ["Sm", 0.277, 0.7098, 0.1022], ["Sm", 0.025, 0.2253, 0.8779], ["O", 0.1164, 0.8182, 0.6935], ["O", 0.7415, 0.8272, 0.7324], ["Sm", 0.23, 0.5159, 0.3641], ["O", 0.1934, 0.8839, 0.1633], ["Sm", 0.5748, 0.2612, 0.6603], ["Sm", 0.7541, 0.7346, 0.917], ["O", 0.2451, 0.1271, 0.2481], ["Sm", 0.89, 0.9261, 0.3794], ["O", 0.751, 0.5629, 0.537], ["O", 0.4318, 0.8383, 0.4293], ["Sm", 0.6447, 0.1453, 0.3905], ["O", 0.2467, 0.6613, 0.5239], ["O", 0.3615, 0.5698, 0.9708], ["O", 0.2607, 0.3888, 0.5095], ["O", 0.2639, 0.786, 0.9117], ["Sm", 0.3444, 0.1777, 0.8396], ["Sm", 0.1559, 0.9422, 0.8669], ["O", 0.5003, 0.5865, 0.4896], ["O", 0.8928, 0.7823, 0.5224], ["O", 0.5342, 0.1447, 0.8164], ["O", 0.7183, 0.5891, 0.7772], ["O", 0.4785, 0.1116, 0.2907], ["Sm", 0.7125, 0.2175, 0.9171], ["O", 0.1615, 0.1048, 0.9857], ["Sm", 0.0945, 0.4018, 0.64], ["Sm", 0.6952, 0.5163, 0.134], ["O", 0.6162, 0.3727, 0.0231], ["O", 0.737, 0.3327, 0.5549], ["O", 0.2743, 0.0308, 0.4823], ["O", 0.8786, 0.2638, 0.0071], ["O", 0.185, 0.255, 0.7466], ["O", 0.7817, 0.8341, 0.0817], ["O", 0.3428, 0.6302, 0.264], ["O", 0.587, 0.8837, 0.9271], ["Sc", 0.4871, 0.7021, 0.3319], ["Sm", 0.8448, 0.1449, 0.1745], ["O", 0.9568, 0.0177, 0.5441], ["Sm", 0.9796, 0.3321, 0.3533], ["Sc", 0.1191, 0.0484, 0.1558], ["Sm", 0.3249, 0.8604, 0.5904], ["O", 0.4606, 0.8298, 0.1831], ["Sm", 0.9871, 0.4716, 0.0856], ["O", 0.6584, 0.1238, 0.0858], ["O", 0.6008, 0.6362, 0.9923], ["O", 0.1148, 0.4385, 0.233], ["Sm", 0.4539, 0.7486, 0.8798], ["O", 0.2847, 0.0148, 0.7405], ["O", 0.957, 0.9842, 0.1902], ["Sm", 0.6185, 0.9788, 0.7502], ["O", 0.3514, 0.354, 0.2619], ["O", 0.1239, 0.3833, 0.9699], ["O", 0.3584, 0.287, 0.0023], ["Sm", 0.5672, 0.4855, 0.8697], ["O", 0.79, 0.0888, 0.7794], ["O", 0.8403, 0.1875, 0.3659], ["Sc", 0.2868, 0.4356, 0.8936], ["O", 0.4199, 0.3692, 0.7649], ["O", 0.0293, 0.2199, 0.1937], ["Sm", 0.8532, 0.6165, 0.3769], ["O", 0.4849, 0.6144, 0.7422], ["O", 0.5021, 0.2932, 0.4864], ["Sm", 0.6238, 0.445, 0.4273], ["O", 0.862, 0.4627, 0.2496], ["O", 0.9783, 0.8205, 0.8959], ["Sm", 0.6251, 0.9282, 0.1235], ["O", 0.6357, 0.3351, 0.2694]]}, "structure_after_r2scan": {"lattice_angstrom": [[11.602, -0.011, 0.012], [-0.011, 11.448, -0.071], [0.012, -0.071, 11.45]], "sites_fractional": [["O", 0.9802, 0.575, 0.6962], ["Sc", 0.8101, 0.4665, 0.684], ["Sm", 0.3555, 0.9567, 0.2984], ["O", 0.4902, 0.843, 0.6938], ["Sm", 0.0435, 0.6938, 0.5475], ["Sm", 0.3344, 0.2281, 0.409], ["O", 0.9308, 0.3299, 0.727], ["O", 0.0433, 0.2458, 0.522], ["Sm", 0.9155, 0.9091, 0.7171], ["O", 0.8534, 0.6037, 0.0467], ["Sm", 0.646, 0.6972, 0.6287], ["Sm", 0.212, 0.2905, 0.1329], ["Sm", 0.9741, 0.7916, 0.115], ["O", 0.216, 0.5221, 0.7571], ["O", 0.692, 0.3597, 0.7791], ["Sm", 0.5084, 0.2587, 0.1427], ["O", 0.6534, 0.0952, 0.5802], ["Sm", 0.8551, 0.1837, 0.6035], ["Sm", 0.1371, 0.0939, 0.6145], ["O", 0.6514, 0.6188, 0.299], ["O", 0.0363, 0.0557, 0.7812], ["O", 0.0991, 0.6366, 0.0439], ["O", 0.9727, 0.7541, 0.3136], ["O", 0.7212, 0.988, 0.2994], ["Sm", 0.3647, 0.5246, 0.6205], ["O", 0.0274, 0.5114, 0.4558], ["Sm", 0.0972, 0.6637, 0.8381], ["Sm", 0.2765, 0.7048, 0.0916], ["Sm", 0.0273, 0.2294, 0.878], ["O", 0.1054, 0.8171, 0.6928], ["O", 0.7417, 0.829, 0.7425], ["Sm", 0.2274, 0.5177, 0.3627], ["O", 0.1732, 0.8846, 0.1156], ["Sm", 0.573, 0.2626, 0.6603], ["Sm", 0.7584, 0.7382, 0.9238], ["O", 0.2408, 0.1184, 0.2503], ["Sm", 0.8859, 0.9296, 0.3862], ["O", 0.7526, 0.5565, 0.5356], ["O", 0.4333, 0.834, 0.4303], ["Sm", 0.6438, 0.1483, 0.3919], ["O", 0.2404, 0.6624, 0.5294], ["O", 0.3691, 0.5678, 0.9648], ["O", 0.2595, 0.3895, 0.507], ["O", 0.2673, 0.7764, 0.8961], ["Sm", 0.3429, 0.1796, 0.8379], ["Sm", 0.1575, 0.9396, 0.8865], ["O", 0.4931, 0.586, 0.479], ["O", 0.8612, 0.7815, 0.5216], ["O", 0.5353, 0.1499, 0.8203], ["O", 0.7245, 0.5889, 0.7752], ["O", 0.4788, 0.1063, 0.2877], ["Sm", 0.7182, 0.2213, 0.9182], ["O", 0.1631, 0.1154, 0.9935], ["Sm", 0.0932, 0.4065, 0.6356], ["Sm", 0.6967, 0.5155, 0.1334], ["O", 0.617, 0.3712, 0.0214], ["O", 0.7338, 0.3308, 0.5513], ["O", 0.2798, 0.026, 0.4873], ["O", 0.8813, 0.2745, 0.0106], ["O", 0.1844, 0.2529, 0.7422], ["O", 0.7865, 0.8398, 0.0922], ["O", 0.3386, 0.6352, 0.2629], ["O", 0.5924, 0.8839, 0.9315], ["Sc", 0.4816, 0.6985, 0.3327], ["Sm", 0.8438, 0.1393, 0.1779], ["O", 0.9597, 0.0136, 0.5508], ["Sm", 0.9796, 0.3313, 0.3539], ["Sc", 0.1152, 0.0504, 0.1562], ["Sm", 0.3253, 0.8571, 0.5956], ["O", 0.4552, 0.8279, 0.1816], ["Sm", 0.9861, 0.4672, 0.0842], ["O", 0.659, 0.1236, 0.0845], ["O", 0.606, 0.6356, 0.9928], ["O", 0.1132, 0.4347, 0.231], ["Sm", 0.4591, 0.7494, 0.8769], ["O", 0.282, 0.0093, 0.7481], ["O", 0.9621, 0.9829, 0.2011], ["Sm", 0.6186, 0.9817, 0.7537], ["O", 0.3498, 0.3491, 0.2614], ["O", 0.13, 0.3847, 0.9666], ["O", 0.3595, 0.2931, 0.9996], ["Sm", 0.5671, 0.4859, 0.8679], ["O", 0.7963, 0.0882, 0.7794], ["O", 0.8425, 0.1816, 0.3709], ["Sc", 0.2884, 0.4369, 0.8926], ["O", 0.4168, 0.3718, 0.765], ["O", 0.0285, 0.2148, 0.1923], ["Sm", 0.8445, 0.621, 0.3727], ["O", 0.4948, 0.6161, 0.7348], ["O", 0.5008, 0.2912, 0.4836], ["Sm", 0.6212, 0.4446, 0.4253], ["O", 0.86, 0.4605, 0.2516], ["O", 0.9769, 0.821, 0.9017], ["Sm", 0.6233, 0.9278, 0.1279], ["O", 0.6361, 0.3314, 0.2666]]}, "run_times": ["r²SCAN and HSE06 on the channel's crystal in our DFT code (8 atoms): 8 s on 16 vCPUs (Intel Xeon).", "melt, quench and vibrations of the glass with PET-MAD, 6 runs (95 atoms): 915 to 1,081 s each on 4 vCPUs (AMD EPYC, Intel Xeon).", "r²SCAN relaxation of the glass in our DFT code, 6 runs (95 atoms): 139 to 504 s each on 16 vCPUs (Intel Xeon).", "levels of the glass in our DFT code, once with HSE06 and twice with dielectric-dependent PBE0, 6 runs (95 atoms): 301 to 598 s each on 16 vCPUs (AMD EPYC, Intel Xeon).", "melt and quench of the insulator on the channel with PET-MAD, 10 runs (270 atoms): 989 to 1,342 s each on 16 vCPUs (AMD EPYC).", "r²SCAN relaxation of the stack in our DFT code, 10 runs (366 atoms): 216 to 418 s each on 16 vCPUs (AMD EPYC, Intel Xeon)."]}